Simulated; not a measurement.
{"formula": "Rb2CaCu2Cl6", "space_group": "C2/m", "property": "electric field gradients and quadrupole couplings", "method": {"name": "r²SCAN+rVV10", "program": "dft", "known_error": "In our tests on 74 crystals, 83 quadrupole couplings of various elements lay typically 10% from the measured ones, and within 25% four times in five, though small ones can be far off."}, "notes": ["The gradients are for atoms at rest. Vzz is the tensor's principal value of largest size. A coupling is the size of eQVzz/h, for the isotope's tabulated quadrupole moment Q (Stone, IAEA, INDC(NDS)-0833, 2021). A site's number counts its element's sites in the structure's order.", "The remaining notes are on the crystal's structure and ground state.", "r²SCAN binds monovalent Cu in halides too weakly against divalent Cu and the metal, by 0.3 to 0.5 eV for each Cu atom in our tests against measurement. So it makes the real CuCl, CuBr and CuI unstable, and halides with less Cu too stable.", "r²SCAN+rVV10 puts Cu's and Ag's filled d levels too high, so such a compound's gap is typically 1 to 2 eV too narrow, and can close."], "structure": {"cell": {"a": 12.698, "b": 7.311, "c": 7.489, "beta": 121.3}, "sites": [["Rb", "4i", 0.2326, 0, 0.7115], ["Ca", "2a", 0, 0, 0], ["Cu", "4i", 0.4478, 0, 0.2968], ["Cl", "4i", 0.2458, 0, 0.1628], ["Cl", "8j", 0.0465, 0.247, 0.3007]], "relaxed_in": "r²SCAN+rVV10", "starting_structure": "a calculated one from the Alexandria database"}, "values": {"sites": {"Rb": {"Vzz_1e21_V_per_m2": -1.0, "asymmetry": 0.73, "isotope": "87Rb", "quadrupole_coupling_size_MHz": 3.24, "highest_NQR_line_MHz": 1.76}, "Ca": {"Vzz_1e21_V_per_m2": -0.91, "asymmetry": 0.6, "isotope": "43Ca", "quadrupole_coupling_size_MHz": 0.901, "highest_NQR_line_MHz": 0.186}, "Cu": {"Vzz_1e21_V_per_m2": 12.0, "asymmetry": 0.02, "Vzz_axis": "at 80° to its shortest bond (to Cl)", "isotope": "63Cu", "quadrupole_coupling_size_MHz": 64.0, "highest_NQR_line_MHz": 32.0}, "Cl1": {"Vzz_1e21_V_per_m2": 8.78, "asymmetry": 0.05, "isotope": "35Cl", "quadrupole_coupling_size_MHz": 17.4, "highest_NQR_line_MHz": 8.68}, "Cl2": {"Vzz_1e21_V_per_m2": 7.33, "asymmetry": 0.31, "isotope": "35Cl", "quadrupole_coupling_size_MHz": 14.5, "highest_NQR_line_MHz": 7.36}}}, "ground_state": {"method": "r²SCAN+rVV10", "program": "dft", "energy_above_hull_meV_per_atom": 46, "magnetic_order": "none"}, "notes_on_the_results": {"notes": ["By Löwdin's projections, Cu's d orbitals hold 9.86 electrons, and dxy + dx²−y² − (dxz + dyz)/2 − dz² is +0.03, with z along the axis of Vzz. These counts move charge from anions to cations, so they compare only between sites with like neighbours, and to about 0.03 electron. A positive imbalance makes Vzz more positive, but uneven p orbitals, which aren't counted, often outweigh it."]}, "run_times": {"this_property": ["r²SCAN+rVV10 single point with electric field gradients (11 atoms, 5×5×5 k-mesh): 10 s on 16 vCPUs (Intel Xeon).", "r²SCAN+rVV10 single point (11 atoms, 5×5×5 k-mesh): 7 s on 16 vCPUs (Intel Xeon).", "Together these used 4.5 vCPU-minutes."]}}